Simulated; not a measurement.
{"formula": "Ti2MnCo3", "space_group": "P-3m1", "property": "magnetic moments under pressure", "method": {"name": "r²SCAN, from cells of slightly less and more volume with the shape and atoms relaxed, at 0 K", "program": "dft", "known_error": "In our tests of r²SCAN on three strongly magnetic metals, the net moment's fall with pressure was within 12% of the measured one in two of them, but three times too small in YFe₂, and in 29 crystals whose d ln m/d ln V was 1 or more, another meta-GGA found no magnetic order in half, and typically differed by a factor of two in the rest."}, "notes": ["The remaining notes are on the crystal's structure and ground state.", "r²SCAN can give a metal moments that are too large, or that the real one lacks, and can choose the wrong order."], "structure": {"cell": {"a": 4.171, "c": 10.197}, "sites": [["Ti", "1a", 0, 0, 0], ["Ti", "1b", 0, 0, 0.5], ["Ti", "2d", "1/3", "2/3", 0.1746], ["Mn", "2d", "1/3", "2/3", 0.6658], ["Co", "2c", 0, 0, 0.2492], ["Co", "2d", "1/3", "2/3", 0.4184], ["Co", "2d", "1/3", "2/3", 0.9185]], "relaxed_in": "r²SCAN", "starting_structure": "a guess, made by putting other elements into another crystal's structure, and relaxing or resizing it with learned potentials"}, "values": {"log_moment_slope_with_log_volume": 1.15, "hydrostatic_bulk_modulus_GPa": 165}, "ground_state": {"method": "r²SCAN", "program": "dft", "energy_above_hull_meV_per_atom": 0, "magnetic_order": "ferrimagnetic"}, "notes_on_the_results": {"notes": ["With 2% less and more volume (steps of 0.02 in ln V), and the shape and atoms relaxed, in the same magnetic order, the pressure changes by +3.45 and −3.14 GPa, which is a bulk modulus of 165 GPa. Each 1% of volume changes a by 0.33% and c by 0.34%.", "The integral of the spin density's size, which is 1.60 μB per atom, changes by −2.29% when squeezed and by +2.33% when stretched, so d ln m/d ln V is 1.15. The net moment changes by −0.006 and +0.007 μB per formula unit."]}, "run_times": {"this_property": ["r²SCAN relaxation in a fixed cell, 5 runs (12 atoms, 576 k-points, spin-polarised): from 13 s (1 step) to 29 s (4 steps) on 16 vCPUs (AMD EPYC), summing to 99 s."]}}